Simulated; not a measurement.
{"formula": "Ba2PbNpO6", "space_group": "C2/m", "property": "altermagnetism and spin splitting", "method": {"name": "r²SCAN+U (U = 1 eV on Np)", "program": "dft", "known_error": "Its classing of a given order agreed with a second analysis for all 137 antiferromagnets in our tests, so it is as sure as the calculated order and structure."}, "notes": ["The values leave out spin–orbit coupling.", "The remaining notes are on the crystal's structure and ground state.", "The moments on neptunium are the spins alone, without the orbital moment, which opposes the spin and is usually as large or larger. The real moments on neptunium, and their order, may be quite different, or they may vanish.", "With spin–orbit coupling a gap in r²SCAN+U is usually too narrow, so it needn't be nearer the real one than the gap without.", "r²SCAN+U can choose the wrong magnetic order, or give one to a crystal that really has none."], "structure": {"cell": {"a": 10.772, "b": 6.219, "c": 6.346, "beta": 124.97}, "sites": [["Ba", "4i", 0.2484, 0, 0.736], ["Pb", "2a", 0, 0, 0], ["Np", "2d", 0, 0.5, 0.5], ["O", "4i", 0.2772, 0, 0.1819], ["O", "8j", 0.0554, 0.2677, 0.3319]], "relaxed_in": "r²SCAN+U (U = 1 eV on Np)", "starting_structure": "a calculated one from the Alexandria database"}, "values": {"is_altermagnet": false, "largest_spin_moment_within_a_sphere_μB": 1.1}, "ground_state": {"method": "r²SCAN+U", "program": "dft", "energy_above_hull_meV_per_atom": 25, "magnetic_order": "antiferromagnetic"}, "notes_on_the_results": {"notes": ["In the calculated order, spins are parallel out to 6.22 Å, and opposed in all of the Np–Np pairs at 6.31 Å and in all at 6.35 Å. The real crystal's pattern can be another.", "It isn't an altermagnet, since a translation takes one spin's atoms to the other's, which makes the two spins' bands the same at every k-point. None of the orders that were searched is one."]}}